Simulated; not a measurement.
{"material": "amorphous Zn₅₈Ga₂₄Mg₁₈ oxide", "nominal_atomic_percent": {"Ga": 11.32, "Mg": 8.49, "O": 52.83, "Zn": 27.36}, "how_its_cells_were_made": "The learned potential PET-MAD-S 1.6 cooled 6 melts of about 101 atoms (starting temperature 2600 to 3500 K) at 58 to 76 K/ps, with its pressure corrected to DFT's, to 45% of their starting temperature, and then to 300 K in a few ps. VASP, in r²SCAN+rVV10 without spin, then relaxed each glass's atoms and volume at 0 K. Springs kept the hot anions from pairing. So fast a quench leaves more disorder than a real glass has, and the composition may really crystallise or unmix.", "cells": 6, "density": {"method": "The volume that VASP's r²SCAN+rVV10 gave after the learned potential's quench.", "known_error": "It was 4% from the measured density (root mean square) in 45 oxide glasses and dense films.", "g_per_cm3": 5.02}, "thermal_conductivity": {"method": "Calculated by the harmonic theory of Allen and Feldman, in r²SCAN+rVV10 without spin, by our plane-wave PAW DFT code. That relaxed each cell's atoms again at its volume, to 0.003 eV/Å, and found its force constants by perturbation theory, at 500 eV and Γ. They were interpolated to 4×4×4 wavevectors, with the long-ranged forces of the Born charges. A mode's diffusivity sums its couplings to the others by the heat flux, and we gave that sum's delta function a Gaussian's standard deviation of 1 to 1.1 meV, which is four spacings of the lower half of the modes. The modes have Bose–Einstein statistics, and the structure is frozen at every temperature. Anharmonicity, the long free paths of sound waves, any electrons' heat and a film's interfaces are left out.", "known_error": "It usually reads low, and it failed its check on films. For about 55 bulk oxide glasses at room temperature, it gave a median 0.8 of the measured value, and 0.65 to 1.1 for eight in ten. About a quarter of those were measured as diffusivities, which we multiplied by our own heat capacities. For 19 oxide and nitride films the median was 0.8 too, but that range was 0.5 to 1.6, and it predicted the changes between one laboratory's films no better than assuming none. In–Zn and In–Ga–Zn oxides read 0.45 to 0.75, and no oxide of Hf or Zr could be checked. Other temperatures are nearly unchecked, and the cold values can be much lower still, as Si₃N₄'s was at 100 K.", "numerical_tests": "In tests on three to fourteen oxide cells each, other k-points, a higher cutoff or HSE06 moved the value at 300 K by under 2%. Twice the atoms moved Al₂O₃'s by 2%, and SiO₂'s by −1 ± 8%. VASP's force constants, with our own sum, agreed within 3% in two cells.", "at_300_k_w_per_m_k": 0.81, "its_standard_error_over_the_cells": 0.01, "by_cell_at_300_k_w_per_m_k": {"1": 0.845, "2": 0.811, "3": 0.808, "4": 0.835, "5": 0.766, "6": 0.795}, "thermal_diffusivity_at_300_k_mm2_per_s": 0.301, "by_temperature_w_per_m_k": {"100 K": 0.465, "150 K": 0.607, "200 K": 0.701, "250 K": 0.765, "300 K": 0.81, "400 K": 0.864, "500 K": 0.893, "600 K": 0.91}}, "minimum_thermal_conductivity": {"method": "Cahill and Pohl's formula, for comparison, with the speeds of sound from Voigt's averages of VASP's r²SCAN+rVV10 elastic constants. For those a learned potential proposed how the ions follow a strain.", "known_error": "For about 75 oxides and nitrides, the value at 300 K was a median 1.0 times the measured one, and 0.7 to 1.6 for eight in ten. Such cells' Young's moduli average about a fifth under the measured ones, so the speeds are probably a tenth low.", "longitudinal_and_transverse_speeds_km_per_s": [5.32, 2.72], "at_300_k_w_per_m_k": 1.0, "at_high_temperature_w_per_m_k": 1.1}, "thermodynamics": {"method": "Our harmonic sums over the same r²SCAN+rVV10 modes of our DFT code, at constant volume.", "known_error": "They weren't checked against measurements. They leave out anharmonicity, expansion, the glass transition and the configurational entropy.", "heat_capacity_j_per_g_k": {"100 K": 0.237, "150 K": 0.346, "200 K": 0.43, "250 K": 0.491, "300 K": 0.536, "400 K": 0.591, "500 K": 0.622, "600 K": 0.641}, "vibrational_entropy_at_300_k_j_per_k_and_mole_of_atoms": 21.3, "zero_point_energy_mev_per_atom": 63.5}, "vibrations": {"method": "Our sums over the same harmonic r²SCAN+rVV10 modes and Allen–Feldman diffusivities of our DFT code, with the cells pooled. A participation ratio is 1 where all atoms share a mode's energy equally.", "known_error": "They weren't checked against measurements. In four cells of various glasses, VASP's wavenumbers agreed within about 5 cm⁻¹ (root mean square). So small a cell describes the lowest band poorly, and overstates a localised mode's participation ratio.", "columns": ["per cent of the modes", "their mean diffusivity in mm²/s", "per cent of the conductivity at 300 K", "their mean participation ratio at Γ", "per cent of the infrared intensity at Γ, by the Born charges of every cell"], "by_wavenumber_per_cm": {"0 to 50": [1.4, 0.99, 6.0, 0.22, 0.2], "50 to 100": [9.0, 0.456, 17.4, 0.29, 1.1], "100 to 150": [12.3, 0.403, 20.6, 0.33, 1.9], "150 to 200": [10.0, 0.366, 14.8, 0.39, 2.7], "200 to 250": [8.0, 0.314, 9.7, 0.39, 4.5], "250 to 300": [7.2, 0.229, 6.1, 0.36, 5.5], "300 to 350": [6.7, 0.199, 4.6, 0.32, 8.0], "350 to 400": [6.5, 0.186, 4.0, 0.28, 12.7], "400 to 450": [6.3, 0.195, 3.7, 0.26, 15.9], "450 to 500": [6.6, 0.195, 3.6, 0.24, 15.3], "500 to 550": [6.5, 0.189, 3.2, 0.23, 10.3], "550 to 600": [6.0, 0.189, 2.7, 0.21, 8.4], "600 to 650": [5.5, 0.18, 2.1, 0.18, 5.5], "650 to 700": [4.0, 0.15, 1.2, 0.12, 4.4], "700 to 750": [2.8, 0.086, 0.4, 0.07, 1.9], "750 to 800": [0.9, 0.026, 0.0, 0.03, 1.1], "800 to 850": [0.1, 0.003, 0.0, 0.02, 0.1], "850 to 900": [0.1, 0.015, 0.0, 0.01, 0.1]}}, "dielectric_response": {"method": "Perturbation theory in r²SCAN+rVV10 by our DFT code, on a shifted 2×2×2 mesh, with the ions' part from the harmonic modes at Γ. One soft mode can dominate that part in a cell, so these are medians over every cell.", "known_error": "These weren't themselves checked against measurements. In 356 oxide cells both constants were a median 2% above those of a method in VASP, whose static constant erred by about 25% against measured oxides. That one was 1.6 to 1.8 times too high for five of nine films with much La or Zr, and only 0.4 to 0.6 of the four highest measured constants, those of Nb₂O₅, SrTa₂O₆, LaLuO₃ and a bismuth borate.", "electronic_dielectric_constant": 3.75, "static_dielectric_constant": 12.6, "mean_born_charges_e": {"Ga": 2.76, "Mg": 2.04, "O": -1.98, "Zn": 2.05}}, "run_times": ["r²SCAN+rVV10 relaxation, perturbation theory with a field and Allen–Feldman sums in our DFT code, 6 runs (97 to 104 atoms): 441 to 642 s each on 16 vCPUs (AMD EPYC)."]}